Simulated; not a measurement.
{"formula": "Sr2Ni7", "space_group": "R-3m", "property": "Bader charges", "method": {"name": "r²SCAN, with Bader's analysis of the density", "program": "our DFT code", "known_error": "In our tests on over 100 crystals, our DFT code's and VASP's mean charges of an element differed by 0.01 e in the median, and by about 0.3 e at most, in perchlorates, where our DFT code's match a calculation with all the electrons."}, "notes": ["Sites are numbered by element in the order of the structure's list, and are given only where an element's atoms differ by 0.05 e or more.", "A Bader charge is not an oxidation state: in a salt it's usually smaller, and in an alloy it also counts how the atoms share the space.", "Our own script averages the atoms' charges, and gives any maximum of the density on a bond between two like atoms of a non-metal or metalloid to those atoms.", "Electrons between the atoms, as in an electride, count as an atom's unless the density has a maximum there.", "The remaining notes are on the crystal's structure and ground state.", "r²SCAN can give a metal moments that are too large, or that the real one lacks, and can choose the wrong order."], "caution": "The crystal's structure or ground state is in some doubt; see the notes after the results.", "values": {"mean_charges_e": {"Sr": 1.24, "Ni": -0.35}, "charges_of_unlike_sites_e": {"Sr1": 1.19, "Sr2": 1.29, "Ni1": -0.56, "Ni2": -0.21, "Ni3": -0.24, "Ni4": -0.3, "Ni5": -0.43}, "mean_basin_volumes_Å3": {"Sr": 16.3, "Ni": 14.6}}, "structure": {"cell": {"a": 5.083, "c": 36.136}, "sites": [["Sr", "6c", 0, 0, 0.3521], ["Sr", "6c", 0, 0, 0.449], ["Ni", "3a", 0, 0, 0], ["Ni", "6c", 0, 0, 0.1134], ["Ni", "6c", 0, 0, 0.2213], ["Ni", "9d", 0.5, 0, 0.5], ["Ni", "18h", 0.164, 0.836, 0.94]], "relaxed_in": "r²SCAN", "starting_structure": "a calculated one from the Alexandria database"}, "ground_state": {"method": "r²SCAN", "program": "our DFT code", "energy_above_hull_meV_per_atom": 64, "magnetic_order": "ferromagnetic", "kind_of_order_is_decided_in_this_method": false}, "notes_on_the_results": {"notes": ["The remaining notes are on the crystal's structure and ground state.", "The magnetic order is undecided, since the lowest states are too close to rank with confidence."]}, "run_times": {"this_property": ["Our DFT code, r²SCAN single point with Bader charges (18 atoms, 400 k-points, spin-polarised): 93 s on 16 vCPUs (Intel Xeon)."]}}